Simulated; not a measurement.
{"formula": "Ni4Cu3Zn2", "space_group": "C2/m", "property": "relaxed structure and formation energy", "method": {"name": "r²SCAN", "program": "dft", "known_error": "On alloys and other crystals with few anions or none in our tests, it missed measured formation enthalpies by 0.05 eV per atom and volumes by 1.5% on average. Its competing phases and elements may have used any of our builds. Put on one zero, their energies agreed within 0.13 meV per atom in nine of ten, but about one magnetic run in fifty ended in another state."}, "notes": ["A learned potential took the relaxation's first steps, and DFT finished it. No distortion of lower symmetry was looked for, except any that an order of spins or orbitals brings, so the crystal may be unstable against one.", "The hull is built from a list of measured and predicted phases of these elements, in the same method. Most of those were relaxed by a learned potential and then loosely by DFT, which in a few left the potential's cell as it was.", "In our tests the cohesive energies of 22 transition metals missed by 0.4 eV per atom on average, and a compound carries its elements' errors in proportion.", "The states at the Fermi level are averaged over about 0.1 eV.", "A label such as Ni1 counts that element's sites, in the structure's order.", "The formation energy is relative to ferromagnetic fcc Ni, fcc Cu and hcp Zn.", "Our list of phases has no other structure of this formula, so none was compared."], "values": {"formation_energy_eV_per_atom": -0.079, "energy_above_hull_meV_per_atom": 34, "cohesive_energy_eV_per_atom": 3.77, "band_gap_eV": 0.0, "states_at_fermi_level_per_eV_per_atom": 0.48, "unenhanced_sommerfeld_coefficient_mJ_per_K2_per_mol_of_atoms": 1.12, "density_g_per_cm3": 9.13, "volume_Å3_per_atom": 11.24, "magnetic_order": "none", "dimensions_of_bonding": 3, "is_polar": false, "nearest_neighbours_Å": {"Cu–Cu": 2.46, "Ni–Ni": 2.47, "Ni–Cu": 2.48, "Ni–Zn": 2.49}, "neighbours": {"Ni1": "3 Ni (1 at 2.47 and 2 at 2.54 Å), 6 Cu (2 at 2.49, 2 at 2.51 and 2 at 2.52 Å) and 3 Zn (1 at 2.50 and 2 at 2.53 Å) [cuboctahedron]", "Ni2": "4 Cu (1 at 2.48 and 3 at 2.51 Å), 4 Zn (3 at 2.49 and 1 at 2.50 Å) and 4 Ni (2 at 2.54 and 2 at 2.56 Å) [cuboctahedron]", "Cu1": "8 Ni at 2.51 Å and 4 Zn at 2.53 Å [cuboctahedron]", "Cu2": "3 Cu (1 at 2.46 and 2 at 2.53 Å), 6 Ni at 2.48 to 2.52 Å and 3 Zn (1 at 2.52 and 2 at 2.55 Å) [cuboctahedron]", "Zn": "7 Ni (3 at 2.49, 2 at 2.50 and 2 at 2.53 Å) and 5 Cu (1 at 2.52, 2 at 2.53 and 2 at 2.55 Å) [cuboctahedron]"}, "shortest_distances_of_other_pairs_Å": {"Zn–Zn": 3.56}, "lowest_mixture_of_other_formulas": [{"formula": "NiZn", "space_group": "P4/mmm", "share_of_atoms": 0.444, "formation_energy_eV_per_atom": -0.254, "structure_is_from": "the Materials Project"}, {"formula": "Cu", "share_of_atoms": 0.333}, {"formula": "Ni", "share_of_atoms": 0.222}], "energy_above_that_mixture_meV_per_atom": 34}, "structure": {"cell": {"a": 7.845, "b": 3.602, "c": 7.492, "beta": 107.16}, "sites": [["Ni", "4i", 0.001, 0, 0.3357], ["Ni", "4i", 0.335, 0, 0.1131], ["Cu", "2a", 0, 0, 0], ["Cu", "4i", 0.3361, 0, 0.4447], ["Zn", "4i", 0.3321, 0, 0.7802]], "relaxed_in": "r²SCAN", "before_relaxation": {"source": "a calculated one from the Alexandria database", "space_group": "C2/m", "cell": {"a": 7.967, "b": 3.634, "c": 7.635, "beta": 107.28}, "sites": [["Ni", "4i", 0.001, 0, 0.3357], ["Ni", "4i", 0.3348, 0, 0.1129], ["Cu", "2a", 0, 0, 0], ["Cu", "4i", 0.3362, 0, 0.4444], ["Zn", "4i", 0.3321, 0, 0.7802]]}}, "notes_on_the_results": {"notes": ["The relaxed crystal is itself among the listed phases, one from Alexandria.", "No lower state came from starting with parallel or opposed spins."]}, "run_times": {"relaxation_and_ground_state": ["The learned potential PET-OMat, first guess at the structure, which DFT may not use (9 atoms): 7 s on 4 vCPUs (AMD EPYC).", "r²SCAN single point, 8 runs (9 atoms): from 11 s (320 k-points, light settings) to 36 s (320 k-points, spin-polarised, light settings) on 4 vCPUs (AMD EPYC), summing to 3.1 min.", "r²SCAN single point, 3 runs: from 17 s (9 atoms, 960 k-points) to 25 s (18 atoms, 160 k-points, spin-polarised, light settings) on 16 vCPUs (AMD EPYC), summing to 60 s.", "r²SCAN relaxation (9 atoms, 384 k-points, 5 steps): 11 s on 16 vCPUs (AMD EPYC).", "r²SCAN single point with band energies (9 atoms, 480 k-points, bands at 593 k-points): 23 s on 16 vCPUs (AMD EPYC).", "Together these used 38 vCPU-minutes."]}}